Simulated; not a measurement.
{"formula": "Y4RhPt3", "space_group": "Pmm2", "property": "optical response and colour of a metal", "method": {"name": "r²SCAN", "program": "dft", "known_error": "In our tests on 21 metals, its reflectance near 633 nm missed the measured one by 4 percentage points in the median, but by 19 to 28 in copper, TiN and AuAl₂, and in an earlier test by 38 in VN."}, "notes": ["The spectrum is that of independent particles, without local fields or spin–orbit coupling. The free electrons' damping isn't calculated, but taken as 0.1 eV. The transitions between bands are smeared by 0.1 eV, and their lifetimes, which would smooth peaks and dips, are left out.", "A reflectance is a flat surface's at normal incidence, and the colour is that of its mirror reflection in daylight. They and ε are means over polarisations. The film is free-standing and has that mean ε, and the sunlight is AM1.5G. The sphere is far smaller than the wavelength, and a value for a range is a mean over photon energy.", "The lowest plasmon is taken as the first energy at which ε₁ rises through zero with an ε₂ under 2, or under 5 if that zero is sharp. The strongest peak of energy loss can lie far higher. Over 8 eV ε₁ often grazes zero, so the plasmon can be many eV wide, and another zero could have counted. Its energy hasn't been tested against measurement."], "values": {"unscreened_plasma_energy_of_free_electrons_eV": 4.1, "least_unscreened_plasma_energy_over_polarisations_eV": 2.93, "polarisation_of_plasmon_and_onset": "along b", "lowest_plasmon_eV": 11.73, "interband_onset_eV": null, "reflectance_percent": {"450 nm": 52, "550 nm": 50, "633 nm": 52, "650 nm": 53}, "permittivity_at_633_nm": {"ε1": 0.79, "ε2": 18}, "interband_ε2": {"0.5 eV": 35, "0.75 eV": 26, "1 eV": 18, "1.25 eV": 19, "1.5 eV": 21, "2 eV": 18, "3 eV": 13, "5 eV": 7.0}, "colour_CIELAB": {"L*": 76, "a*": 1, "b*": -2, "C*": 2}, "sunlight_absorbed_by_an_opaque_piece_percent": 45, "daylight_through_a_10_nm_film_percent": 25, "width_of_hyperbolic_range_eV": 0.0, "absorption_of_a_small_sphere_in_water_um2_per_um3": {"400 to 700 nm": 15, "700 to 1350 nm": 6.5}, "mean_interband_ε2_from_800_to_2500_nm": 22}, "structure": {"cell": {"a": 3.788, "b": 4.374, "c": 10.559}, "sites": [["Y", "1a", 0, 0, 0], ["Y", "1b", 0, 0.5, 0.2845], ["Y", "1c", 0.5, 0, 0.5091], ["Y", "1d", 0.5, 0.5, 0.7826], ["Rh", "1a", 0, 0, 0.7341], ["Pt", "1b", 0, 0.5, 0.5602], ["Pt", "1c", 0.5, 0, 0.2313], ["Pt", "1d", 0.5, 0.5, 0.0587]], "relaxed_in": "r²SCAN", "starting_structure": "a calculated one from the Alexandria database"}, "ground_state": {"method": "r²SCAN", "program": "dft", "energy_above_hull_meV_per_atom": 21, "magnetic_order": "none"}, "notes_on_the_results": {"notes": ["The free electrons' plasma energy is 4.10 eV (4.4 along a, 4.7 along b and 2.9 along c). The plasmon is given for light polarised along b, where the crystal conducts best. That polarisation's ε₁ first rises through zero at 1.17 eV, but with an ε₂ of 14 that is too damped to count as a plasmon. The lowest zero that is sharp, or has little loss, is the plasmon at 11.73 eV.", "For light polarised along b, the ε₂ of the transitions between bands is already over 1 at 0.3 eV, the lowest energy that is looked at, so no onset is given. A clear window, in which it stays under 1 just above the plasmon, is looked for only where the plasmon lies under 5 eV.", "At 633 nm, by axis, ε is −1.3 + 14i along a, 0.13 + 22i along b and 3.5 + 20i along c. Depending on the polarisation, it reflects 49% along a, 55% along b and 51% along c, a contrast of 5 points by the unrounded values.", "The absorption of a small sphere of it in water has no strong, clear peak between 0.5 and 5 eV, but rises to 71 μm² per μm³ by 5 eV. The sphere's plasmon needs ε₁ near −3.5 and a small ε₂.", "From 0.77 eV to 1.42 eV, ε₁ is negative for one polarisation and positive for another, and that is the widest of several such stretches. But to count as hyperbolic it has to be larger in size than ε₂ in both, and no such range is 0.05 eV wide. Within that stretch it comes nearest at 1.18 eV, where ε is −3.8 + 19i along a, 0.28 + 15i along b and 4.8 + 25i along c."]}, "run_times": {"this_property": ["r²SCAN single point with independent-particle optics (8 atoms, 336 k-points, 168-point k-mesh for the optics, 150 bands, k·p interpolation between the k-points): 97 s on 4 vCPUs (AMD EPYC)."]}}